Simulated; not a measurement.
{"formula": "LaNi3B", "space_group": "Imma", "property": "optical response and colour of a metal", "method": {"name": "r²SCAN", "program": "dft", "known_error": "In our tests on 21 metals, its reflectance near 633 nm missed the measured one by 4 percentage points in the median, but by 19 to 28 in copper, TiN and AuAl₂, and in an earlier test by 38 in VN."}, "notes": ["The spectrum is that of independent particles, without local fields or spin–orbit coupling. The free electrons' damping isn't calculated, but taken as 0.1 eV. The transitions between bands are smeared by 0.1 eV, and their lifetimes, which would smooth peaks and dips, are left out.", "A reflectance is a flat surface's at normal incidence, and the colour is that of its mirror reflection in daylight. They and ε are means over polarisations. The film is free-standing and has that mean ε, and the sunlight is AM1.5G. The sphere is far smaller than the wavelength, and a value for a range is a mean over photon energy.", "r²SCAN misplaces the f levels of La, so the transitions from or to them are unreliable.", "The lowest plasmon is taken as the first energy at which ε₁ rises through zero with an ε₂ under 2, or under 5 if that zero is sharp. The strongest peak of energy loss can lie far higher. Over 8 eV ε₁ often grazes zero, so the plasmon can be many eV wide, and another zero could have counted. Its energy hasn't been tested against measurement."], "structure": {"cell": {"a": 4.911, "b": 7.1, "c": 8.221}, "sites": [["La", "4e", 0, 0.25, 0.4257], ["Ni", "4a", 0, 0, 0], ["Ni", "8g", 0.25, 0.575, 0.25], ["B", "4e", 0, 0.25, 0.8691]], "relaxed_in": "r²SCAN", "starting_structure": "a calculated one from the Materials Project"}, "values": {"unscreened_plasma_energy_of_free_electrons_eV": 2.18, "least_unscreened_plasma_energy_over_polarisations_eV": 1.92, "polarisation_of_plasmon_and_onset": "along b", "lowest_plasmon_eV": 10.18, "interband_onset_eV": null, "reflectance_percent": {"450 nm": 51, "550 nm": 59, "633 nm": 62, "650 nm": 62}, "permittivity_at_633_nm": {"ε1": -6.6, "ε2": 24}, "interband_ε2": {"0.5 eV": 60, "0.75 eV": 54, "1 eV": 45, "1.25 eV": 33, "1.5 eV": 31, "2 eV": 23, "3 eV": 11, "5 eV": 7.7}, "plasmonic_quality_−ε1/ε2_at_633_nm": 0.27, "colour_CIELAB": {"L*": 81, "a*": 0, "b*": 8, "C*": 8}, "sunlight_absorbed_by_an_opaque_piece_percent": 41, "daylight_through_a_10_nm_film_percent": 23, "width_of_hyperbolic_range_eV": 0.0, "absorption_of_a_small_sphere_in_water_um2_per_um3": {"400 to 700 nm": 17, "700 to 1350 nm": 4.3}, "mean_interband_ε2_from_800_to_2500_nm": 44}, "ground_state": {"method": "r²SCAN", "program": "dft", "energy_above_hull_meV_per_atom": 0, "magnetic_order": "none"}, "notes_on_the_results": {"notes": ["The free electrons' plasma energy is 2.18 eV (1.9 along a, 2.6 along b and 2.0 along c). The plasmon is given for light polarised along b, where the crystal conducts best. That polarisation's ε₁ first rises through zero at 0.38 eV, but with an ε₂ of 68 that is too damped to count as a plasmon. The lowest zero that is sharp, or has little loss, is the plasmon at 10.18 eV.", "For light polarised along b, the ε₂ of the transitions between bands is already over 1 at 0.3 eV, the lowest energy that is looked at, so no onset is given. A clear window, in which it stays under 1 just above the plasmon, is looked for only where the plasmon lies under 5 eV.", "At 633 nm, by axis, ε is −7.3 + 28i along a, −13 + 25i along b and 0.35 + 21i along c. Depending on the polarisation, it reflects 64% along a, 68% along b and 54% along c, a contrast of 14 points.", "The absorption of a small sphere of it in water has no strong, clear peak between 0.5 and 5 eV, but rises to 67 μm² per μm³ by 5 eV. The sphere's plasmon needs ε₁ near −3.5 and a small ε₂.", "From 0.90 eV to 2.04 eV, ε₁ is negative for one polarisation and positive for another, and that is the widest of several such stretches. But to count as hyperbolic it has to be larger in size than ε₂ in both, and no such range is 0.05 eV wide. Within that stretch it comes nearest at 1.60 eV, where ε is 5.8 + 29i along a, −6.3 + 35i along b and 2.7 + 24i along c."]}, "run_times": {"this_property": ["r²SCAN single point with independent-particle optics (10 atoms, 500 k-points, 250-point k-mesh for the optics, 168 bands, k·p interpolation between the k-points): 2.8 min on 4 vCPUs (AMD EPYC)."]}}